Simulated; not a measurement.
{"material": "amorphous SiO₂/largely crystalline HfO₂ with an oxide layer of 75% Ge and 25% Zr", "family": "dipole layers between amorphous silica and largely crystalline hafnia", "design": {"dopant": "Zr", "codopant": "Ge", "share": 75}, "added_cations_1e14_per_cm2": {"Ge": 5.44, "Zr": 1.81}, "method": "Learned potentials made this structure. NEP89 quenched the two films, and PET-MAD relaxed them, and then, with every mass set to 25 u, melted the middle of the stack at 5000 K, held it at 3200 K for 4.5 ps, cooled it to 1400 K in 9 ps and then to 100 K, and relaxed it. r²SCAN at 500 eV (PAW, Γ point, dipole correction) then relaxed it for up to 12 steps, towards 0.12 eV/Å. Atoms tagged 0 stayed where the potentials put them, and those tagged 2 moved as one body. The undoped stacks' and crystalline oxides' values were calculated beforehand in the DFT code, with the same PAW files. A threshold shift is the vacuum step of a blank, which is the same stack with a layer of HfO₂, less this stack's.", "check_against_measurements": "This method missed its check: for six elements, differences between mean shifts were 0.32 V off, where 0.25 was allowed and predicting no change gives 0.44. That supports a large change's direction, and not its size. The other quantities are unchecked. No measured shift was compared for Ge. No measured shift was compared for Zr.", "limits": "There is no silicon channel, gate metal or fixed charge, and the layer was put at the interface by hand. The potentials have no explicit long-range electrostatics. PET-MAD's energies favour large dipoles more than r²SCAN's do, so it probably exaggerates differences between layers. The slab's free faces can set its gap. The melt's height is fixed by an assumed volume for each oxide, which the added thickness mostly repeats.", "note": "This is one small glass. Its step scatters from glass to glass by 0.6 to 1.2 V, depending on the layer, so only the mean of many is a prediction. A state's shares are as the DFT code divides it among the atoms, and another division would give other shares.", "zero_of_the_shifts": "The blank only adds HfO₂ to HfO₂, which should shift nothing, yet its vacuum step lies 0.26 ± 0.05 V from that of the stack with no layer, for an unknown cause. So the zero of these shifts is unsure by about that much, and those from the blank were mostly more negative than the measured ones. This layer's mean shift is negative from the blank and positive from the stack with no layer, so the calculation doesn't show which way it moves a threshold.", "threshold_shift_of_all_cells_V": {"mean": -0.076, "standard_error": 0.07, "cells": 124, "mean_from_the_stack_with_no_layer": 0.179}, "r2SCAN": {"vacuum_step_hafnia_less_silica_eV": -1.247, "slab_gap_eV": 3.556, "highest_filled_state_shares": {"Si": 0.0, "O": 0.94, "Hf": 0.05, "Zr": 0.0, "Ge": 0.0}, "lowest_empty_state_shares": {"Si": 0.01, "O": 0.49, "Hf": 0.14, "Zr": 0.11, "Ge": 0.24}, "threshold_shift_V": 0.286, "largest_force_left_eV_per_angstrom": 0.064, "dopants": {"Ge": {"effective_coordination_number": 4.06, "oxygen_bond_angstrom": 1.773, "share_of_its_oxygens_on_Si": 0.09, "share_of_its_oxygens_on_Hf": 0.83}, "Zr": {"effective_coordination_number": 4.67, "oxygen_bond_angstrom": 2.04, "share_of_its_oxygens_on_Si": 0.5, "share_of_its_oxygens_on_Hf": 0.4}}, "Si_O_Si_bridges": 44, "oxygens_on_one_Si": 8, "O_O_bonds": 0}, "structure_from_the_learned_potentials": {"cell_angstrom": [10.5, 10.5, 29.0], "elements": "Si O Si O O Si Si O Si O O O O Si O Si O O O O Si O Si O O Si Si Si O O O O Si O O Si O O O Si O O O Si O Si O O O O O O O Si Si O O O O O O O Si Si Si O Si O O Si O O Hf Hf Hf Hf Hf O O O Hf Hf O Hf Hf O O O O O O Hf O O O O O O Hf Hf O Hf O O O O O O Hf O O O Hf O Hf O Hf Hf O O O O O Hf O Hf O O O O O Hf Hf O Hf Hf O O O O O O O O O O O O O O O O Zr O O Ge O O Ge Ge Zr Ge Ge O O Ge O O", "tags": "111100101001000000000101111000010101001010100010101100110001111111110011222122222111221121121212111112121112121222121121221212121221122121112122111111111111111111111111", "positions_angstrom": [[7.264, 4.815, 9.044], [5.496, 2.034, 11.787], [1.498, 1.855, 11.333], [0.743, 0.172, 17.737], [0.617, 8.298, 5.72], [5.634, 7.336, 8.4], [5.735, 3.602, 11.439], [6.863, 6.361, 8.85], [10.426, 2.506, 13.792], [8.092, 10.269, 7.796], [0.619, 5.64, 5.855], [4.858, 7.909, 9.688], [3.835, 1.949, 5.229], [0.667, 4.243, 6.685], [4.625, 6.351, 7.574], [8.202, 0.136, 6.201], [4.425, 3.103, 7.471], [7.179, 9.641, 5.39], [0.771, 4.534, 8.284], [8.822, 2.155, 8.43], [4.677, 1.736, 8.309], [6.252, 3.925, 9.948], [8.435, 2.931, 7.063], [2.497, 9.226, 9.811], [6.734, 4.168, 12.583], [2.759, 4.696, 11.225], [4.272, 1.162, 11.179], [1.352, 7.004, 6.316], [7.817, 1.752, 6.079], [5.42, 7.312, 5.228], [9.778, 3.491, 6.363], [10.367, 9.372, 10.238], [3.579, 0.453, 5.872], [9.14, 5.402, 12.416], [2.006, 3.444, 6.253], [3.855, 8.796, 10.581], [9.753, 10.49, 5.721], [1.272, 7.04, 7.949], [3.583, 7.96, 11.961], [5.799, 8.831, 5.794], [4.68, 10.117, 11.041], [2.869, 7.014, 5.767], [1.748, 3.45, 11.099], [7.788, 0.97, 8.844], [6.238, 1.427, 8.633], [0.658, 9.84, 6.217], [8.598, 4.958, 9.93], [2.009, 0.063, 5.663], [0.17, 6.306, 10.317], [0.725, 9.852, 7.826], [8.006, 0.359, 10.329], [8.914, 3.166, 13.797], [3.978, 0.544, 7.45], [3.627, 3.347, 6.075], [3.4, 6.9, 13.13], [1.209, 1.054, 9.958], [5.976, 8.555, 7.387], [4.214, 4.76, 5.476], [7.401, 4.099, 7.586], [4.644, 6.325, 13.958], [6.766, 2.671, 18.171], [3.934, 1.836, 9.736], [9.171, 6.118, 10.925], [1.167, 5.891, 9.108], [8.127, 4.546, 13.345], [4.293, 4.323, 11.525], [1.073, 9.988, 9.424], [8.371, 7.509, 11.064], [4.566, 9.791, 5.311], [4.319, 6.324, 5.972], [0.262, 1.691, 12.41], [2.575, 5.612, 9.903], [6.823, 4.461, 22.24], [9.411, 2.708, 23.339], [4.16, 9.71, 23.331], [5.207, 2.7, 19.56], [9.413, 9.708, 23.336], [8.264, 0.961, 23.764], [5.414, 6.209, 21.756], [2.693, 6.21, 21.951], [1.577, 4.461, 22.243], [2.845, 4.458, 17.794], [1.393, 5.018, 19.262], [8.254, 2.515, 19.709], [9.41, 6.207, 23.338], [5.454, 4.464, 23.715], [10.361, 6.615, 14.959], [8.677, 9.693, 18.235], [0.204, 7.963, 23.705], [1.402, 7.813, 19.905], [0.936, 3.752, 13.861], [1.577, 7.961, 22.235], [6.011, 2.904, 15.692], [8.263, 4.461, 23.767], [5.485, 5.494, 17.183], [0.204, 4.456, 23.713], [3.141, 9.492, 18.6], [10.459, 8.664, 12.761], [5.71, 5.993, 19.203], [10.273, 10.035, 19.602], [5.492, 0.005, 17.832], [6.826, 7.956, 22.237], [9.863, 6.209, 17.729], [2.69, 2.713, 21.955], [1.391, 0.734, 20.131], [4.029, 2.517, 17.831], [6.614, 1.197, 20.169], [0.166, 2.703, 21.757], [2.49, 1.094, 18.527], [7.944, 6.207, 21.945], [1.082, 4.688, 16.523], [5.411, 2.719, 21.755], [6.827, 0.961, 22.237], [2.69, 9.712, 21.943], [5.0, 9.766, 19.606], [5.453, 0.962, 23.704], [10.281, 3.937, 17.841], [1.649, 5.262, 14.799], [8.264, 7.954, 23.764], [9.182, 2.232, 17.877], [7.939, 2.712, 21.95], [3.014, 7.964, 23.762], [4.026, 1.044, 19.952], [4.161, 2.712, 23.341], [2.851, 0.749, 16.244], [1.574, 0.96, 22.237], [7.387, 6.88, 18.004], [3.013, 0.959, 23.762], [9.364, 4.331, 19.637], [0.162, 9.712, 21.751], [5.454, 7.961, 23.708], [4.964, 1.071, 16.293], [8.577, 6.499, 16.162], [3.013, 4.464, 23.772], [4.162, 6.211, 23.341], [10.37, 6.21, 19.69], [5.413, 9.706, 21.748], [6.625, 8.256, 20.009], [2.787, 6.578, 17.553], [6.668, 4.351, 20.106], [0.169, 6.206, 21.758], [1.52, 2.815, 18.09], [0.204, 0.956, 23.711], [7.936, 9.708, 21.955], [9.227, 0.956, 20.291], [4.383, 7.59, 19.562], [8.019, 9.995, 13.326], [4.214, 4.602, 19.368], [8.0, 8.354, 15.631], [8.592, 4.205, 16.535], [0.194, 1.554, 15.107], [2.88, 1.291, 12.019], [5.384, 4.922, 15.349], [2.465, 5.61, 12.586], [2.232, 7.351, 14.239], [2.79, 7.756, 18.797], [9.371, 7.996, 19.988], [7.516, 5.442, 14.614], [1.098, 0.355, 16.02], [7.738, 2.575, 16.643], [8.863, 9.405, 11.529], [7.432, 9.95, 14.952], [0.537, 8.113, 14.227], [5.678, 10.246, 15.034], [3.407, 4.519, 15.624], [7.997, 8.284, 18.894], [0.749, 9.249, 15.51], [7.844, 0.946, 15.927]]}, "structure_after_r2SCAN": {"cell_angstrom": [10.5, 10.5, 29.0], "elements": "Si O Si O O Si Si O Si O O O O Si O Si O O O O Si O Si O O Si Si Si O O O O Si O O Si O O O Si O O O Si O Si O O O O O O O Si Si O O O O O O O Si Si Si O Si O O Si O O Hf Hf Hf Hf Hf O O O Hf Hf O Hf Hf O O O O O O Hf O O O O O O Hf Hf O Hf O O O O O O Hf O O O Hf O Hf O Hf Hf O O O O O Hf O Hf O O O O O Hf Hf O Hf Hf O O O O O O O O O O O O O O O O Zr O O Ge O O Ge Ge Zr Ge Ge O O Ge O O", "tags": "111100101001000000000101111000010101001010100010101100110001111111110011222122222111221121121212111112121112121222121121221212121221122121112122111111111111111111111111", "positions_angstrom": [[7.276, 4.819, 9.032], [5.451, 2.063, 11.805], [1.464, 1.904, 11.24], [0.717, 0.414, 17.521], [0.617, 8.298, 5.72], [5.634, 7.336, 8.4], [5.73, 3.608, 11.394], [6.863, 6.361, 8.85], [10.354, 2.532, 13.646], [8.092, 10.269, 7.796], [0.619, 5.64, 5.855], [4.891, 7.94, 9.687], [3.835, 1.949, 5.229], [0.667, 4.243, 6.685], [4.625, 6.351, 7.574], [8.202, 0.136, 6.201], [4.425, 3.103, 7.471], [7.179, 9.641, 5.39], [0.771, 4.534, 8.284], [8.822, 2.155, 8.43], [4.677, 1.736, 8.309], [6.276, 3.898, 9.913], [8.435, 2.931, 7.063], [2.554, 9.316, 9.674], [6.731, 4.212, 12.496], [2.78, 4.717, 11.14], [4.238, 1.194, 11.173], [1.352, 7.004, 6.316], [7.817, 1.752, 6.079], [5.42, 7.312, 5.228], [9.778, 3.491, 6.363], [10.426, 9.396, 10.228], [3.579, 0.453, 5.872], [9.179, 5.39, 12.351], [2.006, 3.444, 6.253], [3.86, 8.868, 10.496], [9.753, 10.49, 5.721], [1.272, 7.04, 7.949], [3.436, 8.055, 11.825], [5.799, 8.831, 5.794], [4.683, 10.163, 11.018], [2.869, 7.014, 5.767], [1.754, 3.491, 11.018], [7.788, 0.97, 8.844], [6.238, 1.427, 8.633], [0.658, 9.84, 6.217], [8.628, 4.986, 9.88], [2.009, 0.063, 5.663], [0.22, 6.305, 10.317], [0.725, 9.852, 7.826], [8.021, 0.387, 10.322], [8.852, 3.219, 13.758], [3.978, 0.544, 7.45], [3.627, 3.347, 6.075], [3.365, 6.993, 12.987], [1.216, 1.109, 9.86], [5.976, 8.555, 7.387], [4.214, 4.76, 5.476], [7.401, 4.099, 7.586], [4.687, 6.507, 13.717], [6.705, 2.942, 17.926], [3.929, 1.869, 9.728], [9.205, 6.135, 10.884], [1.185, 5.89, 9.087], [8.099, 4.611, 13.266], [4.3, 4.343, 11.461], [1.1, 10.031, 9.387], [8.436, 7.538, 11.055], [4.566, 9.791, 5.311], [4.319, 6.324, 5.972], [0.166, 1.767, 12.232], [2.625, 5.63, 9.819], [6.766, 4.748, 21.978], [9.353, 2.995, 23.077], [4.103, 9.998, 23.07], [5.146, 2.966, 19.308], [9.355, 9.995, 23.074], [8.206, 1.249, 23.502], [5.357, 6.496, 21.494], [2.635, 6.497, 21.69], [1.519, 4.748, 21.981], [2.82, 4.716, 17.56], [1.344, 5.288, 19.035], [8.197, 2.777, 19.463], [9.352, 6.494, 23.076], [5.397, 4.751, 23.453], [10.294, 6.752, 14.751], [8.661, 9.93, 17.935], [0.147, 8.25, 23.443], [1.34, 8.094, 19.636], [0.901, 3.74, 13.753], [1.52, 8.248, 21.973], [6.005, 3.205, 15.446], [8.205, 4.748, 23.505], [5.397, 5.732, 16.994], [0.146, 4.744, 23.451], [3.089, 9.75, 18.345], [10.518, 8.932, 12.752], [5.65, 6.26, 19.004], [10.231, 10.306, 19.345], [5.48, 0.204, 17.626], [6.768, 8.243, 21.975], [9.829, 6.446, 17.5], [2.632, 3.0, 21.693], [1.347, 1.005, 19.876], [4.012, 2.765, 17.566], [6.572, 1.497, 19.922], [0.108, 2.99, 21.495], [2.468, 1.352, 18.276], [7.887, 6.494, 21.683], [1.036, 4.936, 16.335], [5.354, 3.006, 21.494], [6.77, 1.248, 21.975], [2.632, 9.999, 21.682], [4.926, 10.001, 19.374], [5.396, 1.25, 23.442], [10.264, 4.167, 17.655], [1.551, 5.35, 14.572], [8.206, 8.241, 23.502], [9.129, 2.467, 17.592], [7.882, 3.0, 21.688], [2.956, 8.252, 23.5], [3.987, 1.305, 19.701], [4.103, 3.0, 23.08], [2.851, 0.967, 16.015], [1.517, 1.248, 21.976], [7.338, 7.096, 17.807], [2.956, 1.246, 23.501], [9.318, 4.581, 19.406], [0.105, 9.999, 21.489], [5.397, 8.248, 23.446], [5.086, 1.263, 16.06], [8.525, 6.662, 15.979], [2.956, 4.751, 23.51], [4.104, 6.498, 23.079], [10.321, 6.491, 19.445], [5.355, 9.994, 21.487], [6.569, 8.543, 19.753], [2.736, 6.823, 17.304], [6.622, 4.625, 19.854], [0.112, 6.493, 21.496], [1.502, 3.079, 17.894], [0.146, 1.243, 23.449], [7.879, 9.995, 21.693], [9.173, 1.221, 20.022], [4.307, 7.845, 19.319], [8.007, 10.174, 13.217], [4.154, 4.859, 19.153], [7.91, 8.518, 15.454], [8.559, 4.477, 16.35], [0.084, 1.493, 14.882], [2.819, 1.316, 11.975], [5.324, 5.152, 15.163], [2.468, 5.656, 12.472], [2.215, 7.412, 14.102], [2.728, 8.02, 18.523], [9.297, 8.265, 19.742], [7.477, 5.608, 14.43], [1.147, 0.46, 15.822], [7.681, 2.856, 16.422], [8.906, 9.458, 11.494], [7.308, 10.064, 14.781], [0.573, 8.245, 14.164], [5.547, 10.291, 14.808], [3.343, 4.738, 15.386], [7.94, 8.553, 18.628], [0.909, 9.281, 15.494], [7.39, 1.17, 15.776]]}, "run_times": ["melt and quench of 2 cells with the learned potential PET-MAD, 64 runs (168 atoms): 2,061 to 5,232 s each on 4 vCPUs (AMD EPYC, Intel Xeon).", "r²SCAN relaxation, 128 runs (168 atoms): 105 to 713 s each on 16 vCPUs (AMD EPYC, Intel Xeon).", "HSE06 single point, 3 runs (168 atoms): 410 to 518 s each on 16 vCPUs (AMD EPYC)."]}